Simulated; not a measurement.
{"formula": "C6H9N3S3", "space_group": "P6_3/m", "property": "refractive index and optical absorption", "method": {"name": "r²SCAN+rVV10 by independent particles, moved to HSE06's gap, without excitons, local fields, phonons or spin–orbit coupling", "program": "dft", "known_error": "In our tests on three crystals of molecules or rare-gas atoms the refractive index was 6 to 9% too high, partly because their relaxed cells are denser than the measured ones."}, "notes": ["Local fields, which are strong in a molecule or a molecular ion, would lower the index most along its bonds, and can halve the birefringence.", "The onsets rest on HSE06's gap, which is too narrow in such crystals, and leave out excitons, which lower a real edge and so take back much of that error, or reverse it. In our two tests, that gap lay 0.3 and 0.4 eV above the measured edge of absorption.", "The remaining notes are on the crystal's structure and ground state.", "In a crystal of molecules, the gap in r²SCAN+rVV10 was typically 35 to 45% narrower than by G₀W₀ in our tests."], "values": {"refractive_index_at_long_wavelengths": 1.88, "electronic_permittivity": 3.54, "refractive_index_at_589_nm": 1.94, "refractive_index_at_589_nm_by_polarisation": {"across c": 2.08, "along c": 1.63}, "birefringence_at_long_wavelengths": 0.389, "birefringence_at_589_nm": 0.446, "abbe_number": 19, "onset_of_direct_absorption_at_1_per_μm_eV": 4.0, "onset_above_band_gap_eV": 0.0, "onset_of_direct_absorption_at_10_per_μm_eV": 4.08, "direct_absorption_at_589_nm_per_μm": 0, "efficiency_of_an_ideal_solar_cell_0.5_μm_thick_by_direct_absorption_percent": 0.0}, "structure": {"cell": {"a": 8.728, "c": 6.669}, "sites": [["C", "6h", 0.0462, 0.1659, 0.25], ["C", "6h", 0.4786, 0.0817, 0.25], ["H", "6h", 0.464, 0.4188, 0.25], ["H", "12i", 0.1577, 0.6682, 0.6159], ["N", "6h", 0.1767, 0.1263, 0.25], ["S", "6h", 0.1217, 0.392, 0.25]], "relaxed_in": "r²SCAN+rVV10", "starting_structure": "a measured one from the Crystallography Open Database"}, "ground_state": {"method": "r²SCAN+rVV10", "program": "dft", "energy_above_hull_meV_per_atom": 180, "magnetic_order": "none"}, "notes_on_the_results": {"notes": ["Every transition is moved up by 0.80 eV, which makes the least direct gap 4.00 eV, as in HSE06. That is also its band gap.", "The transition across r²SCAN+rVV10's least direct gap, at M, is weak: its Kane energy 2|p|²/m is 0.64 eV, as a mean over polarisations (0.97 across c and 0.00 along c). The first transition at that point whose mean Kane energy is 1 eV or more lies 1.03 eV higher. But absorption is strong just above that gap, so the transition across the least direct gap doesn't describe the edge.", "Some polarisation reaches 1 per μm at 4.00 eV, and at 4.43 eV all of them do, a spread of 0.43 eV. By axis, it is first reached at 4.00 eV across c and 4.43 eV along c.", "Up to 11 eV, the mean ε₂, smoothed by 0.1 eV, has 5 peaks, of which the lowest in energy and the most prominent are 5.5 at 4.9 eV, 3.1 at 7.8 eV, 4.6 at 8.8 eV and 4.5 at 9.3 eV.", "The remaining notes are on the crystal's structure and ground state.", "Its volume ends 8% smaller than in the measured structure from which it began. The calculation leaves out thermal and zero-point expansion."]}, "run_times": {"this_property": ["HSE06 single point with band energies (42 atoms, 3×3×3 k-mesh, bands at 4 k-points): 25 s on 16 vCPUs (AMD EPYC).", "r²SCAN+rVV10 single point with independent-particle optics (42 atoms, 80 k-points, 171 bands, k·p interpolation between the k-points): 21 s on 16 vCPUs (AMD EPYC).", "r²SCAN+rVV10 single point with independent-particle optics (42 atoms, 80 k-points, 1 k-point for the optics, 60 empty bands): 15 s on 16 vCPUs (AMD EPYC).", "Together these used 16 vCPU-minutes."]}}